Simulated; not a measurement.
{"formula": "MgB2C2", "space_group": "Cmce", "property": "surface energy and band edges", "of": {"face": "(1 1 2)", "termination": "half a plane of B4C2, with C at 0.41 Å beneath it as cut"}, "method": {"name": "r²SCAN on a slab, with HSE06 for the band edges that are marked so", "program": "dft", "known_error": "In our tests on ten faces, ionisation energies were on average 0.4 eV off in HSE06 and 0.8 in r²SCAN, and up to 1.1 and 1.7 too low (MgO), and seven faces' affinities 0.3 and 0.4 eV off on average, and up to 0.9 and 1.2; the surface energy is untested."}, "notes": ["The band edges are the crystal's own, and leave out the face's states in the gap.", "The cut leaves half of one plane on each side, and a face that ends in a whole plane can have very different values.", "The slab is bare and stoichiometric. A learned potential (PET-OMat) chose its cut and starting positions, from which r²SCAN relaxed it, with its middle held. A reconstruction may have been missed.", "The remaining notes are on the crystal's structure and ground state.", "The gap in r²SCAN is typically 20 to 30% too narrow, by our tests."], "caution": "Some of these results are doubtful; see the notes after them.", "values": {"surface_energy_J_per_m2": 1.91, "ionisation_energy_eV": 4.32, "electron_affinity_eV": 3.02, "ionisation_energy_hse06_eV": 4.76, "electron_affinity_hse06_eV": 2.87, "gap_at_face_eV": 0.71, "filled_surface_states_above_valence_top_eV": 0.41, "empty_surface_states_below_conduction_bottom_eV": 0.17, "tensile_surface_stress_averaged_over_directions_N_per_m": 0.3, "outer_atoms_move_out_from_slab_middle_A": {"B": 0.02, "C": -0.1}}, "structure": {"cell": {"a": 10.881, "b": 9.429, "c": 7.413}, "sites": [["Mg", "8d", 0.1523, 0, 0], ["Mg", "8f", 0, 0.221, 0.4893], ["B", "8e", 0.25, 0.0941, 0.25], ["B", "8f", 0, 0.0883, 0.2242], ["B", "16g", 0.1278, 0.1592, 0.7448], ["C", "8e", 0.25, 0.4267, 0.25], ["C", "8f", 0, 0.0795, 0.7696], ["C", "16g", 0.1245, 0.1746, 0.2238]], "relaxed_in": "r²SCAN", "starting_structure": "a calculated one from the Materials Project", "slab": {"atoms": 240, "thickness_A": 19.7, "surface_cell": {"a": 7.2, "b": 16.19, "gamma": 82.7}}}, "ground_state": {"method": "r²SCAN", "program": "dft", "energy_above_hull_meV_per_atom": 0, "magnetic_order": "none"}, "notes_on_the_results": {"notes": ["Relaxing moves Mg atoms by up to 2.1 Å, so the values are of a face that has rearranged, and may no longer end as it was cut.", "The cut breaks 19.0 Mg–C (2.25 to 2.49 Å) and 5.2 B–C (1.56 to 1.58 Å) bonds per nm², besides 3.5 Mg–B (2.31 Å) contacts, for the two new faces together.", "Another cut of this face gives 1.88 J/m²."]}, "run_times": {"this_property": ["The learned potential PET-OMat, first guess at the structure, which DFT may not use (40 atoms): 14 s on 4 vCPUs (AMD EPYC).", "The learned potential PET-OMat, screening and relaxations of candidate slabs, 5 runs: from 9 s (at most 128 atoms) to 11 min (at most 200 atoms, 5 faces) on 16 vCPUs (AMD EPYC), summing to 24 min.", "r²SCAN relaxation in a fixed cell, 10 runs (cell with vacuum): from 15 s (80 atoms, 9 k-points, 6 steps) to 8.0 min (240 atoms, 18 k-points, 5 steps) on 16 vCPUs, summing to 22 min.", "r²SCAN single point, 15 runs: from 11 s (80 atoms, 6 k-points, cell with vacuum) to 4.0 min (160 atoms, 32 k-points, cell with vacuum) on 16 vCPUs, summing to 19 min.", "r²SCAN single point (40 atoms, 30 k-points): 12 s on 4 vCPUs (AMD EPYC).", "HSE06 single point with band energies (40 atoms, 48 k-points, bands at 3 k-points): 1.8 min on 16 vCPUs (Intel Xeon).", "r²SCAN single point with band energies, 2 runs (40 atoms, bands at 1 k-point): 7 s (3×3×3 k-mesh) and 10 s (48 k-points) on 4 vCPUs (AMD EPYC).", "r²SCAN single point with band energies, 3 runs (bands at 17 k-points, cell with vacuum): from 73 s (120 atoms, 6 k-points) to 4.9 min (240 atoms, 32 k-points) on 16 vCPUs, summing to 8.4 min.", "HSE06 single point, 4 runs (cell with vacuum): from 71 s (80 atoms, 9 k-points) to 16 min (160 atoms, 6 k-points) on 16 vCPUs, summing to 24 min.", "Together these used 27 vCPU-hours.", "These runs were for 4 cuts of its faces together."]}}